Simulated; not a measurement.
{"formula": "Ca3Ga3TaSi2O14", "space_group": "P321", "property": "the electronic and static permittivities, Born charges and optical vibrations at Γ", "method": {"name": "the dielectric response, starting from the crystal as relaxed in HSE06+D3", "program": "our DFT code", "run_in": "HSE06+D3", "by_quantity": ["birefringence: HSE06+D3, of the electrons alone, at long wavelengths; in size", "refractive index: HSE06+D3, of the electrons alone, at long wavelengths"], "in_general": "Perturbation theory gives the electronic permittivity and, except in most magnets, the Born charges. Where it can't take the ground state's functional, another stands in. Harmonic vibrations give the ions' part. Against measurements, r²SCAN's electronic permittivity was typically 5% off (HSE06's 2%), at worst 31% high or 66% low, and the top frequency 3%. Across 120 crystals, r²SCAN's static permittivity was typically 4% off below 20, and 21% above. Our DFT code gives the electrons' response and force constants. A repeat uses VASP. Our own scripts take slopes where runs give only forces or Berry phases, impose symmetry and sum rules, find the modes, and apply Gonze and Lee's formulas.", "caveats": ["Our DFT code calculated the response to a field and the vibrations at Γ by perturbation theory in HSE06+D3, for the relaxed crystal. The force constants come from a coarser k-mesh than usual, and are corrected by the change that r²SCAN shows between the two. The field's k-mesh was a little too coarse. So the response is corrected by two thirds of the change that r²SCAN shows from that mesh to a converged one, since HSE06's electronic permittivity changed by about that share in our tests."]}, "values": {"electronic_permittivity": 3.15, "static_permittivity": 24.0, "refractive_index": 1.774, "birefringence": 0.061, "lowest_optical_vibration_at_Γ_in_cm⁻¹": 47, "highest_vibration_at_Γ_without_the_longitudinal_shift_in_cm⁻¹": 1017, "highest_vibration_at_Γ_with_the_longitudinal_shift_in_cm⁻¹": 1060}, "structure": {"cell": {"a": 8.039, "c": 4.951}, "sites": [["Ca", "3e", 0.4244, 0, 0], ["Ga", "3f", 0.746, 0, 0.5], ["Ta", "1a", 0, 0, 0], ["Si", "2d", "1/3", "2/3", 0.552], ["O", "2d", "1/3", "2/3", 0.2306], ["O", "6g", 0.0823, 0.2251, 0.2369], ["O", "6g", 0.1548, 0.6789, 0.6917]], "relaxed_in": "HSE06+D3", "starting_structure": "a measured one from the Crystallography Open Database"}, "notes_on_the_results": {"notes": ["Our DFT code calculated the response to a field and the vibrations at Γ by perturbation theory in HSE06+D3, for the relaxed crystal. The force constants come from a coarser k-mesh than usual, and are corrected by the change that r²SCAN shows between the two. The field's k-mesh was a little too coarse. So the response is corrected by two thirds of the change that r²SCAN shows from that mesh to a converged one, since HSE06's electronic permittivity changed by about that share in our tests. Uncorrected, its mean is 3.13.", "Electronic permittivity ε∞, with the ions held: 3.08 in the plane of a and b and 3.29 along c, with a mean of 3.15. Well below the gap and above the vibrations, the mean gives a refractive index of 1.774, and the birefringence is 0.061, with the higher index for a field along c.", "Born charges in e, as means over directions, with their range over an element's sites: Ca +2.48, Ga +2.97, Ta +5.71, Si +3.10, O −2.17 to −1.81.", "Static permittivity, with the ions free and the cell held: 19.1 in the plane of a and b and 34.0 along c, with a mean of 24.0. Of the 20.9 that the ions add to the mean, 7.43 comes from the vibration at 47 cm⁻¹ (kinetic energy 77% O and 17% Ca) and 6.61 from that at 76 cm⁻¹ (74% Ca and 17% O). The polar vibrations' mean frequency, weighted by what each adds and taken over inverse squares, is 67 cm⁻¹.", "Optical vibrations at Γ, without the longitudinal shift, run from 47 to 1017 cm⁻¹, and number 66. The lowest one's kinetic energy is 77% O and 17% Ca, and the highest one's 57% O and 42% Si. With the field that a long polar wave brings, the highest frequency in any direction is 1060 cm⁻¹."]}, "run_times": {"this_calculation": ["Our DFT code, HSE06+D3 DFPT Γ-point phonons with their ground state (23 atoms, 16 k-points): 15 min on 16 vCPUs (AMD EPYC).", "Our DFT code, r²SCAN DFPT Γ-point phonons with their ground state, 2 runs (23 atoms): 2.4 min (16 k-points) and 6.5 min (36 k-points) on 16 vCPUs.", "Our DFT code, HSE06 single point (23 atoms, 9 k-points): 18 s on 16 vCPUs (AMD EPYC).", "Our DFT code, HSE06 DFPT permittivity and Born charges with their ground state (23 atoms, 9 k-points): 3.6 min on 16 vCPUs (Intel Xeon).", "Our DFT code, r²SCAN DFPT permittivity and Born charges with their ground state (23 atoms, 9 k-points): 56 s on 4 vCPUs (Intel Xeon).", "Our DFT code, r²SCAN DFPT permittivity and Born charges with their ground state (23 atoms, 36 k-points, 6×6×6 k-mesh for the field's response in a reduced basis): 4.5 min on 16 vCPUs (AMD EPYC).", "Together these used 8.8 vCPU-hours."]}}